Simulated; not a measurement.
{"formula": "SrAgAu2Ga", "space_group": "I-4m2", "property": "electric field gradients and quadrupole couplings", "method": {"name": "r²SCAN", "program": "dft", "known_error": "These runs use's own PAW data, which differ from the ground state's."}, "notes": ["The gradients are for atoms at rest. Vzz is the tensor's principal value of largest size. A coupling is the size of eQVzz/h, for the isotope's tabulated quadrupole moment Q (Stone, IAEA, INDC(NDS)-0833, 2021).", "Spin–orbit coupling is left out, which can move the gradients at and beside Au. In our tests it moved some heavy elements' by next to nothing, and Bi's in Bi₂Se₃ by over half."], "caution": "Some of these results are doubtful; see the notes after them.", "values": {"sites": {"Sr": {"Vzz_1e21_V_per_m2": 4.12, "asymmetry": 0.0, "isotope": "87Sr", "quadrupole_coupling_size_MHz": 30.4, "highest_NQR_line_MHz": 5.07}, "Ag": {"Vzz_1e21_V_per_m2": 1.18, "asymmetry": 0.0}, "Au": {"Vzz_1e21_V_per_m2": -20.2, "asymmetry": 0.31, "Vzz_axis": "along c (towards a neighbouring Au)", "isotope": "197Au", "quadrupole_coupling_size_MHz": 267, "highest_NQR_line_MHz": 136}, "Ga": {"Vzz_1e21_V_per_m2": -2.99, "asymmetry": 0.0, "isotope": "69Ga", "quadrupole_coupling_size_MHz": 12.4, "highest_NQR_line_MHz": 6.18}}}, "structure": {"cell": {"a": 4.265, "c": 12.292}, "sites": [["Sr", "2a", 0, 0, 0], ["Ag", "2c", 0, 0.5, 0.25], ["Au", "4e", 0, 0, 0.3883], ["Ga", "2d", 0, 0.5, 0.75]], "relaxed_in": "r²SCAN", "starting_structure": "a calculated one from the Alexandria database"}, "ground_state": {"method": "r²SCAN", "program": "dft", "energy_above_hull_meV_per_atom": 69, "magnetic_order": "none"}, "notes_on_the_results": {"notes": ["By Löwdin's projections in the DFT code, Au's d orbitals hold 9.68 electrons, and dxy + dx²−y² − (dxz + dyz)/2 − dz² is +0.01, with z along the axis of Vzz. These counts move charge from anions to cations, so they compare only between sites with like neighbours, and to about 0.03 electron. A positive imbalance makes Vzz more positive, but uneven p orbitals, which aren't counted, often outweigh it.", "The gradient at Au is less sure than the known error says. Those of linear gold(I) were 11 to 38% too small, and those of square-planar gold(III) up to 1.9 mm/s off, most of all where the measured one is near zero.", "At Sr, Ag and Ga, a coarser mesh of k-points may change the gradient by up to a quarter, or by 0.04 × 10²¹ V/m² where it is small."]}, "run_times": {"this_property": ["r²SCAN single point with electric field gradients (5 atoms, 4,000 k-points): 63 s on 4 vCPUs (Intel Xeon).", "r²SCAN single point with electric field gradients on a coarser k-mesh as a check (5 atoms, 1,728 k-points): 16 s on 4 vCPUs (Intel Xeon).", "r²SCAN single point (5 atoms, 800 k-points): 25 s on 4 vCPUs (Intel Xeon).", "Together these used 6.9 vCPU-minutes."]}}